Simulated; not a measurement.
{"series": "Ions by the loss of Me from ZrCp₄₋ₙMeₙ, in the gas", "what_changes": "the number of Cp ligands that Me replaces, n", "about": "These values are gathered from the members' own records, and the series may have further members that aren't given here. A pair of members is compared in the methods that have both. The methods disagree on it if two put it in opposite orders, each by more than any stated margin, and it's otherwise too close to tell if one is within that margin. Signs are counted likewise. A percentage is null where the mean size is within the margin. Agreement between methods doesn't show that they're right.", "quantities": [{"quantity": "the threshold at 0 K of dissociative attachment, with the electron on what is lost, in eV", "methods_and_checks": ["A threshold is the least energy that an electron has to bring for the parts at rest, with no barrier or resonance calculated, and a negative one means that the step gives out energy. Single points in PySCF, in a triple-zeta basis with diffuse functions (quadruple zeta for CCSD(T)), on ωB97X-D3(BJ) structures, with a shared spin–orbit shift and, unless the value is vertical, zero-point energy. A member may never have been made. Each ion has the lowest form that any start reached. Other isomers weren't searched for, and may lie lower. Thresholds of attachment aren't checked against measurements."], "members": [{"member": "e⁻ + ZrCp2Me2 → ZrCp2Me + CH3⁻", "ωB97M-V": 2.58, "PBE0-D3(BJ)": 2.6, "r²SCAN-D4": 2.55, "B2GP-PLYP-D3(BJ)": 2.68}, {"member": "e⁻ + ZrCpMe3 → ZrCpMe2 + CH3⁻", "ωB97M-V": 3.04, "PBE0-D3(BJ)": 3.06, "r²SCAN-D4": 3.01, "B2GP-PLYP-D3(BJ)": 3.12}, {"member": "e⁻ + ZrMe4 → ZrMe3 + CH3⁻", "ωB97M-V": 3.18, "PBE0-D3(BJ)": 3.19, "r²SCAN-D4": 3.12, "B2GP-PLYP-D3(BJ)": 3.23, "CCSD(T)": 3.16}], "agreement": {"margin": 0.05, "all methods": {"on_each_member's_sign": {"agree": 3, "disagree": 0}, "on_each_pair's_order": {"agree": 3, "disagree": 0}}, "PBE0-D3(BJ) against ωB97M-V": {"on_each_member's_sign": {"agree": 3, "disagree": 0}, "on_each_pair's_order": {"agree": 3, "disagree": 0}, "mean_difference": 0.0167, "mean_absolute_difference_as_percent_of_the_mean_size": 0.6, "mean_absolute_difference_in_changes_between_members_as_percent_of_their_mean_size": 1.7}, "r²SCAN-D4 against ωB97M-V": {"on_each_member's_sign": {"agree": 3, "disagree": 0}, "on_each_pair's_order": {"agree": 3, "disagree": 0}, "mean_difference": -0.04, "mean_absolute_difference_as_percent_of_the_mean_size": 1.4, "mean_absolute_difference_in_changes_between_members_as_percent_of_their_mean_size": 5.0}, "B2GP-PLYP-D3(BJ) against ωB97M-V": {"on_each_member's_sign": {"agree": 3, "disagree": 0}, "on_each_pair's_order": {"agree": 3, "disagree": 0}, "mean_difference": 0.0767, "mean_absolute_difference_as_percent_of_the_mean_size": 2.6, "mean_absolute_difference_in_changes_between_members_as_percent_of_their_mean_size": 8.3}}}, {"quantity": "the threshold at 0 K of dissociative ionisation, in eV", "methods_and_checks": ["A threshold is the least energy that an electron has to bring for the parts at rest, with no barrier or resonance calculated, and a negative one means that the step gives out energy. Single points in PySCF, in a triple-zeta basis with diffuse functions (quadruple zeta for CCSD(T)), on ωB97X-D3(BJ) structures, with a shared spin–orbit shift and, unless the value is vertical, zero-point energy. A member may never have been made. Each ion has the lowest form that any start reached. Other isomers weren't searched for, and may lie lower. The check that follows covers only the members that are marked as within it. On 16 measured thresholds of dissociative ionisation (of halomethanes, three hydrides and three carbonyls), ωB97M-V is off by a mean of 0.25 eV (2.1%), which passes the limit of 3% that was set beforehand, as do its trends."], "members": [{"member": "e⁻ + ZrCp2Me2 → ZrCp2Me⁺ + CH3 + 2 e⁻", "ωB97M-V": 8.35, "PBE0-D3(BJ)": 8.21, "r²SCAN-D4": 8.17, "B2GP-PLYP-D3(BJ)": 8.29}, {"member": "e⁻ + ZrCpMe3 → ZrCpMe2⁺ + CH3 + 2 e⁻", "ωB97M-V": 9.02, "PBE0-D3(BJ)": 8.84, "r²SCAN-D4": 8.76, "B2GP-PLYP-D3(BJ)": 8.95}, {"member": "e⁻ + ZrMe4 → ZrMe3⁺ + CH3 + 2 e⁻", "ωB97M-V": 9.51, "PBE0-D3(BJ)": 9.39, "r²SCAN-D4": 9.27, "B2GP-PLYP-D3(BJ)": 9.46, "CCSD(T)": 9.55}], "agreement": {"margin": 0.05, "all methods": {"on_each_member's_sign": {"agree": 3, "disagree": 0}, "on_each_pair's_order": {"agree": 3, "disagree": 0}}, "PBE0-D3(BJ) against ωB97M-V": {"on_each_member's_sign": {"agree": 3, "disagree": 0}, "on_each_pair's_order": {"agree": 3, "disagree": 0}, "mean_difference": -0.147, "mean_absolute_difference_as_percent_of_the_mean_size": 1.6, "mean_absolute_difference_in_changes_between_members_as_percent_of_their_mean_size": 5.2}, "r²SCAN-D4 against ωB97M-V": {"on_each_member's_sign": {"agree": 3, "disagree": 0}, "on_each_pair's_order": {"agree": 3, "disagree": 0}, "mean_difference": -0.227, "mean_absolute_difference_as_percent_of_the_mean_size": 2.5, "mean_absolute_difference_in_changes_between_members_as_percent_of_their_mean_size": 6.9}, "B2GP-PLYP-D3(BJ) against ωB97M-V": {"on_each_member's_sign": {"agree": 3, "disagree": 0}, "on_each_pair's_order": {"agree": 3, "disagree": 0}, "mean_difference": -0.06, "mean_absolute_difference_as_percent_of_the_mean_size": 0.7, "mean_absolute_difference_in_changes_between_members_as_percent_of_their_mean_size": 1.7}}}, {"quantity": "the threshold at 0 K of dissociative attachment, with the electron on what remains, in eV", "methods_and_checks": ["A threshold is the least energy that an electron has to bring for the parts at rest, with no barrier or resonance calculated, and a negative one means that the step gives out energy. Single points in PySCF, in a triple-zeta basis with diffuse functions (quadruple zeta for CCSD(T)), on ωB97X-D3(BJ) structures, with a shared spin–orbit shift and, unless the value is vertical, zero-point energy. A member may never have been made. Each ion has the lowest form that any start reached. Other isomers weren't searched for, and may lie lower. Thresholds of attachment aren't checked against measurements."], "members": [{"member": "e⁻ + ZrCp2Me2 → ZrCp2Me⁻ + CH3", "note": "The methods disagree on the spin of ZrCp2Me⁻: the triplet is lower in PBE0-D3(BJ) and r²SCAN-D4, by up to 0.10 eV. The relaxed ZrCp2Me⁻ is taken as the singlet in every method.", "ωB97M-V": 2.46, "PBE0-D3(BJ)": 2.37, "r²SCAN-D4": 2.23, "B2GP-PLYP-D3(BJ)": 2.37}, {"member": "e⁻ + ZrCpMe3 → ZrCpMe2⁻ + CH3", "note": "The methods disagree on the spin of ZrCpMe2⁻: the triplet is lower in PBE0-D3(BJ) and r²SCAN-D4, by up to 0.16 eV. The relaxed ZrCpMe2⁻ is taken as the singlet in every method.", "ωB97M-V": 2.79, "PBE0-D3(BJ)": 2.76, "r²SCAN-D4": 2.64, "B2GP-PLYP-D3(BJ)": 2.68}, {"member": "e⁻ + ZrMe4 → ZrMe3⁻ + CH3", "ωB97M-V": 2.78, "PBE0-D3(BJ)": 2.74, "r²SCAN-D4": 2.64, "B2GP-PLYP-D3(BJ)": 2.64, "CCSD(T)": 2.53}], "agreement": {"margin": 0.05, "all methods": {"on_each_member's_sign": {"agree": 3, "disagree": 0}, "on_each_pair's_order": {"agree": 2, "disagree": 0, "too_close_to_tell": 1}}, "PBE0-D3(BJ) against ωB97M-V": {"on_each_member's_sign": {"agree": 3, "disagree": 0}, "on_each_pair's_order": {"agree": 2, "disagree": 0, "too_close_to_tell": 1}, "mean_difference": -0.0533, "mean_absolute_difference_as_percent_of_the_mean_size": 2.0, "mean_absolute_difference_in_changes_between_members_as_percent_of_their_mean_size": 18.2}, "r²SCAN-D4 against ωB97M-V": {"on_each_member's_sign": {"agree": 3, "disagree": 0}, "on_each_pair's_order": {"agree": 2, "disagree": 0, "too_close_to_tell": 1}, "mean_difference": -0.173, "mean_absolute_difference_as_percent_of_the_mean_size": 6.5, "mean_absolute_difference_in_changes_between_members_as_percent_of_their_mean_size": 27.3}, "B2GP-PLYP-D3(BJ) against ωB97M-V": {"on_each_member's_sign": {"agree": 3, "disagree": 0}, "on_each_pair's_order": {"agree": 2, "disagree": 0, "too_close_to_tell": 1}, "mean_difference": -0.113, "mean_absolute_difference_as_percent_of_the_mean_size": 4.2, "mean_absolute_difference_in_changes_between_members_as_percent_of_their_mean_size": 15.2}}}]}